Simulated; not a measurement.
{"step": "AlI2* → AlI* + I*", "face": "θ-CuAl₂(001)", "about": "Part of a network of reactions for the thermal atomic layer deposition of CuAl2 on itself. The slab was cut from the crystal at rev-vdW-DF2's lattice (a = 6.044, c = 4.870 Å), and is 7.1 Å thick, with its lowest 55% of atoms held and Al outermost. In rev-vdW-DF2 it had the lowest surface energy of 29 endings of 9 low-index faces that aren't polar, each in its smallest cell, at chemical potentials midway between those of the film's equilibria with its two neighbouring solids. In rev-vdW-DF2's tests of this slab with Cl, CO and an adatom, a finer k-mesh than the energies' moved an energy of adsorption by up to 0.07 eV (5.8%), a wider cell (where the site was the same) by 0.02 eV (1.8%), and more held layers by 0.10 eV (8.0%), where the percentages are of those energies' mean size. The film is taken to be this form of the crystal, though it may grow in another, or be amorphous.", "method": "Plane-wave PAW DFT in our DFT code. rev-vdW-DF2 made the structures and vibrations, from starts that learned potentials proposed, and r²SCAN+rVV10, optB88-vdW and RPBE are single points on those structures. optB88-vdW is close kin to rev-vdW-DF2, so their agreement shows little, and RPBE has no dispersion, so it binds large fragments too weakly. A star marks what is adsorbed. Each fragment is alone in its cell on a clean face, where a film that grows is crowded and rough. Energies are electronic, with no zero-point energy unless they say so. The slab is Al64Cu24, with its lowest 48 atoms held, in a cell of 1.46 nm² by 25 Å, with a dipole correction. Its k-mesh is 3×3 for structures and 3×3 for energies, which are extrapolated from a Gaussian smearing of 0.2 eV. Each energy had a search for lower electronic states. rev-vdW-DF2's also tested for a magnet, and the other methods have spin only where it found one. Wavenumbers are with the slab held still, so by the reduced mass the stretch of a bond to one of its atoms is too low, by up to about half where that atom is much the lighter. Reactants and products are each at their lowest found, and apart, from runs that aren't among those timed here. Atoms count as bonded within 1.22 times the sum of their covalent radii plus 0.1 Å, and hollows of different stacking aren't told apart.", "search": "The learned potential PET-MAD began 18 scans and 40 guesses with the bonds half made, and refined the lowest, which it also tried at 24 other places. Another learned potential climbed from 32 copies of the lowest tops. DFT tried 5 of the lowest paths, and a lower one may exist. Moves between sites and conformers are taken to be faster than the step. One calculator jumped between all these structures, which is the likely cause of any warning on its trajectory's energy.", "known_errors": ["Against 15 barriers of small molecules on Ru, Rh, Ir and NiAl, derived from measurements (three are those of functionals that match molecular beams, one of them RPBE), the mean absolute error was 0.41 eV (46% of the mean size) in rev-vdW-DF2, 0.50 (55%) in r²SCAN+rVV10, 0.35 (39%) in optB88-vdW and 0.16 (18%) in RPBE. On average rev-vdW-DF2 put the 7 from the gas 0.56 eV (77%) too low, the 5 splittings on the surface 0.29 eV (31%) too low and the 3 recombinations 0.28 eV (22%) too high. In rev-vdW-DF2, 29 differences between them of over 0.2 eV (0.87 on average) were 58% off, and 86% had the right sign. So rev-vdW-DF2 missed our pass mark (0.2 eV and 25%, with differences under 50% off and 85% right in sign). RPBE met it. Trends between faces are barely tested. No measured case had a halogen, a precursor or a large ligand, or was on Mo or a silicide.", "In all 26 whole reactions that were checked against tabulated enthalpies (of metal halides, carbonyls and RuO₄), all four methods put the way from the gaseous precursor to the film too far uphill, by a mean 1.6 to 1.9 eV a molecule (47% to 57% of the mean size). Their spread doesn't show this error, and how it's shared among the steps is unknown.", "A random 162 steps were searched again on PET-MAD alone, about three times as hard and from another seed. In rev-vdW-DF2 its top was over 0.1 eV lower (about 14% of a typical barrier) in 24, and that much higher in 11. Only 10 of the lower ones were converged saddles that lead to the products, and those were at most 0.5 eV lower.", "As a test of the program alone, VASP made r²SCAN+rVV10 single points on the same structures for 1099 steps of smaller fragments without spin. Its barriers differed from our DFT code's by a mean 0.004 eV (0.6% of their mean size), and by at most 0.03."], "outcome": "The top is a saddle that was converged on DFT's forces, with a negative curvature along its mode. DFT relaxations from its two sides gave the structures before and after it. Those could stop at 0.05 eV/Å, so either may be a shelf and no true minimum.", "top_above_the_reactants_eV": {"rev-vdW-DF2": 0.27, "r²SCAN+rVV10": 0.38, "optB88-vdW": 0.34, "RPBE": 0.3, "range": "0.11 eV, 34% of their mean size (0.11 eV without RPBE)"}, "reaction_energy_eV": {"rev-vdW-DF2": 0.15, "r²SCAN+rVV10": 0.1, "optB88-vdW": 0.28, "RPBE": 0.18, "range": "0.18 eV, 101% of their mean size (0.18 eV without RPBE)", "signs": "agree"}, "rates": {"about": "By transition-state theory, at kT/h over the highest in free energy of the top and the two sides, with no tunnelling, diffusion or count of equivalent paths. Where two fragments meet, a constant is per site, and is to be multiplied by both coverages. The adsorbate's atoms vibrate harmonically on a rigid slab, with imaginary modes and those under 50 cm⁻¹ raised to that, which understates the entropy of what is loosely bound.", "°C": [200, 300, 400], "forward": {"rev-vdW-DF2_zero_point_change_to_the_top_eV": -0.02, "rev-vdW-DF2_prefactor_over_the_top_at_300_°C_per_s": "3.4e+12", "log10_rate_constant_per_s": {"rev-vdW-DF2": [9.8, 10.3, 10.6], "r²SCAN+rVV10": [8.6, 9.3, 9.8], "optB88-vdW": [9.1, 9.7, 10.2], "RPBE": [9.5, 10.1, 10.4], "range": [1.2, 1.0, 0.8], "range_without_RPBE": [1.2, 1.0, 0.8]}}, "backward": {"rev-vdW-DF2_zero_point_change_to_the_top_eV": 0.0, "rev-vdW-DF2_prefactor_over_the_top_at_300_°C_per_s": "2.4e+12", "log10_rate_constant_per_s": {"rev-vdW-DF2": [11.1, 11.4, 11.5], "r²SCAN+rVV10": [9.4, 10.0, 10.3], "optB88-vdW": [11.8, 11.9, 12.0], "RPBE": [11.1, 11.3, 11.5], "range": [2.4, 1.9, 1.7], "range_without_RPBE": [2.4, 1.9, 1.7]}}}, "in_rev-vdW-DF2": {"apart": {"AlI2*": "Al to 2 Al; I to 1 Al (×2)", "AlI*": "Al to 4 Al and 1 Cu; I to 1 Al", "I*": "I to 2 Al"}, "along_the_path": {"before": {"eV_against_the_top_on_the_structures_mesh": -0.09, "parting_Al1–I3_Å": 2.69, "bonded": "Al to 3 Al; I to 1 Al"}, "top": {"eV_against_the_top_on_the_structures_mesh": 0.0, "parting_Al1–I3_Å": 3.37, "bonded": "Al to 2 Al and 1 Cu; I to 1 Al (×2)"}, "after": {"eV_against_the_top_on_the_structures_mesh": -0.05, "parting_Al1–I3_Å": 4.6, "bonded": "Al to 4 Al and 1 Cu; I to 1 Al (×2)"}}, "at_the_top": {"bonds_to_the_slab_Å": {"Al1–Al(s)": [2.56, 2.58], "Al1–Cu(s)": [2.98], "I2–Al(s)": [2.87], "I3–Al(s)": [2.67]}, "own_bonds_Å": {"Al1–I2": 2.78}, "bader_charge_e": -0.96, "bader_charges_e": {"Al1": 0.44, "I2": -0.71, "I3": -0.7}, "work_function_eV": {"clean": 4.06, "with_it": 4.45}, "d_band_centre_of_the_bonded_atoms_when_clean_eV": -3.8, "largest_move_of_a_slab_atom_Å": 0.28, "wavenumbers_cm-1": "26i 24 29 31 49 99 115 222 253", "structure_Å": "Al1 0.00 0.00 1.78; I2 1.45 -2.04 2.97; I3 -0.89 3.06 2.87; Cu(s) 0.33 -1.09 -0.97; Al(s) 1.43 1.10 -0.04; Al(s) -1.94 -0.24 0.11; Al(s) 2.32 -2.08 0.24; Al(s) -0.65 2.94 0.22"}}, "run_times": ["a search for a fragment's poses with the learned potential PET-MAD (91 atoms): 313 s on 16 vCPUs (AMD EPYC).", "a search for a step's saddles with the learned potential PET-MAD (91 atoms): 956 s on 16 vCPUs (AMD EPYC).", "rev-vdW-DF2 search for a saddle and its ends in our DFT code, with the learned potential PET-MAD choosing the steps, 2 runs (91 atoms): 696 to 1,690 s each on 16 vCPUs (AMD EPYC).", "rev-vdW-DF2 relaxation of a slab in our DFT code (88 atoms): 45 s on 16 vCPUs (AMD EPYC).", "rev-vdW-DF2 single point on a slab in our DFT code, with a search for lower electronic states, 3 runs (88 to 91 atoms): 29 to 278 s each on 16 vCPUs (AMD EPYC).", "r²SCAN+rVV10 single point on a slab in our DFT code, with a search for lower electronic states, 2 runs (88 to 91 atoms): 112 to 195 s each on 16 vCPUs (AMD EPYC).", "optB88-vdW single point on a slab in our DFT code, with a search for lower electronic states, 2 runs (88 to 91 atoms): 32 to 58 s each on 16 vCPUs (AMD EPYC).", "RPBE single point on a slab in our DFT code, with a search for lower electronic states, 2 runs (88 to 91 atoms): 34 to 55 s each on 16 vCPUs (AMD EPYC).", "searches for saddles and their ends with a learned potential, and not DFT (91 atoms): 25 s on one shared H100.", "rev-vdW-DF2 force constants of an adsorbate by finite differences in our DFT code (91 atoms): 541 s on 16 vCPUs (AMD EPYC)."]}